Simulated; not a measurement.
{"formula": "Ti5Nb5Sn6", "space_group": "Amm2", "property": "Bader charges", "method": {"name": "r²SCAN, with Bader's analysis of the density", "program": "our DFT code", "known_error": "In our tests on over 100 crystals, our DFT code's and VASP's mean charges of an element differed by 0.01 e in the median, and by about 0.3 e at most, in perchlorates, where our DFT code's match a calculation with all the electrons."}, "notes": ["Sites are numbered by element in the order of the structure's list, and are given only where an element's atoms differ by 0.05 e or more.", "A Bader charge is not an oxidation state: in a salt it's usually smaller, and in an alloy it also counts how the atoms share the space.", "Our own script averages the atoms' charges, and gives any maximum of the density on a bond between two like atoms of a non-metal or metalloid to those atoms.", "Electrons between the atoms, as in an electride, count as an atom's unless the density has a maximum there.", "The values leave out spin–orbit coupling."], "values": {"mean_charges_e": {"Ti": 1.02, "Nb": 0.49, "Sn": -1.26}, "charges_of_unlike_sites_e": {"Ti1": 1.14, "Ti2": 1.0, "Nb1": 0.46, "Nb2": 0.57, "Nb3": 0.43, "Sn1": -1.31, "Sn2": -1.25, "Sn3": -1.35, "Sn4": -1.16}, "mean_basin_volumes_Å3": {"Ti": 12.0, "Nb": 19.1, "Sn": 25.1}}, "structure": {"cell": {"a": 5.353, "b": 14.087, "c": 8.116}, "sites": [["Ti", "2a", 0, 0, 0], ["Ti", "8f", 0.2456, 0.1677, 0.2529], ["Nb", "2b", 0.5, 0, 0.5513], ["Nb", "4d", 0, 0.1271, 0.6223], ["Nb", "4e", 0.5, 0.1022, 0.852], ["Sn", "2a", 0, 0, 0.3576], ["Sn", "2b", 0.5, 0, 0.158], ["Sn", "4d", 0, 0.192, 0.9467], ["Sn", "4e", 0.5, 0.2046, 0.547]], "relaxed_in": "r²SCAN", "starting_structure": "a calculated one from the Alexandria database"}, "ground_state": {"method": "r²SCAN", "program": "our DFT code", "energy_above_hull_meV_per_atom": 54, "magnetic_order": "none"}, "run_times": {"this_property": ["Our DFT code, r²SCAN single point with Bader charges (16 atoms, 288 k-points): 29 s on 16 vCPUs (AMD EPYC)."]}}